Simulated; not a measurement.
{"material": "amorphous SiO₂/largely crystalline HfO₂ with an oxide layer of 75% Y and 25% Sc", "family": "dipole layers between amorphous silica and largely crystalline hafnia", "design": {"dopant": "Y", "codopant": "Sc", "share": 25}, "added_cations_1e14_per_cm2": {"Sc": 1.81, "Y": 5.44}, "method": "Learned potentials made this structure. NEP89 quenched the two films, and PET-MAD relaxed them, and then, with every mass set to 25 u, melted the middle of the stack at 5000 K, held it at 3200 K for 4.5 ps, cooled it to 1400 K in 9 ps and then to 100 K, and relaxed it. r²SCAN at 500 eV (PAW, Γ point, dipole correction) then relaxed it for up to 12 steps, towards 0.12 eV/Å. Atoms tagged 0 stayed where the potentials put them, and those tagged 2 moved as one body. The undoped stacks' and crystalline oxides' values were calculated beforehand in the DFT code, with the same PAW files. A threshold shift is the vacuum step of a blank, which is the same stack with a layer of HfO₂, less this stack's.", "check_against_measurements": "This method missed its check: for six elements, differences between mean shifts were 0.32 V off, where 0.25 was allowed and predicting no change gives 0.44. That supports a large change's direction, and not its size. The other quantities are unchecked. Measured with Sc alone, in other stacks: −0.05 V for a whole film of its oxide, with fixed charge taken out (Adachi et al., ECS Transactions 11(4), 157, 2007). Measured with Y alone, in other stacks: −0.14 V for 0.1 nm of its oxide, and −0.22 V for 0.7 nm (Zheng et al., IEEE Transactions on Electron Devices, 2022).", "limits": "There is no silicon channel, gate metal or fixed charge, and the layer was put at the interface by hand. The potentials have no explicit long-range electrostatics. PET-MAD's energies favour large dipoles more than r²SCAN's do, so it probably exaggerates differences between layers. The slab's free faces can set its gap. The melt's height is fixed by an assumed volume for each oxide, which the added thickness mostly repeats.", "note": "This is one small glass. Its step scatters from glass to glass by 0.6 to 1.2 V, depending on the layer, so only the mean of many is a prediction. A state's shares are as the DFT code divides it among the atoms, and another division would give other shares.", "zero_of_the_shifts": "The blank only adds HfO₂ to HfO₂, which should shift nothing, yet its vacuum step lies 0.26 ± 0.05 V from that of the stack with no layer, for an unknown cause. So the zero of these shifts is unsure by about that much, and those from the blank were mostly more negative than the measured ones.", "threshold_shift_of_all_cells_V": {"mean": -0.371, "standard_error": 0.071, "cells": 128, "mean_from_the_stack_with_no_layer": -0.106}, "r2SCAN": {"vacuum_step_hafnia_less_silica_eV": -1.147, "slab_gap_eV": 4.217, "highest_filled_state_shares": {"O": 0.95, "Si": 0.01, "Hf": 0.01, "Y": 0.03, "Sc": 0.0}, "lowest_empty_state_shares": {"O": 0.42, "Si": 0.0, "Hf": 0.57, "Y": 0.0, "Sc": 0.0}, "threshold_shift_V": 0.38, "largest_force_left_eV_per_angstrom": 0.065, "dopants": {"Sc": {"effective_coordination_number": 5.24, "oxygen_bond_angstrom": 2.071, "share_of_its_oxygens_on_Si": 0.2, "share_of_its_oxygens_on_Hf": 0.9}, "Y": {"effective_coordination_number": 5.05, "oxygen_bond_angstrom": 2.26, "share_of_its_oxygens_on_Si": 0.42, "share_of_its_oxygens_on_Hf": 0.67}}, "Si_O_Si_bridges": 42, "oxygens_on_one_Si": 12, "O_O_bonds": 0}, "structure_from_the_learned_potentials": {"cell_angstrom": [10.5, 10.5, 29.0], "elements": "O Si Si O O Si Si O O Si O O O O O O Si Si O O O O O Si O O O O O Si O O Si Si Si O O O O O Si O Si O O Si O Si O O O O O O Si Si Si O Si O Si O O O O O Si Si Si O O O O O Hf O O O O O Hf O Hf O Hf O O O O Hf O O O O O Hf O Hf Hf O Hf O O Hf Hf O O O O Hf O O Hf O O Hf Hf O Hf Hf O Hf Hf O O O Hf O O O O Hf O Hf O O Hf Hf O O O O O O Y O Sc Y O O Y O O O Y O Y Sc O O Y O O O", "tags": "10001001011011011111001100001111101001110010110010011001110010110010011122221221212122121122222112222121121211221221121211111121211221122211111111111111111111111111", "positions_angstrom": [[1.806, 5.278, 9.968], [0.858, 0.258, 6.574], [0.683, 7.931, 6.226], [0.767, 7.976, 7.856], [9.556, 4.677, 15.69], [5.648, 7.048, 6.481], [1.409, 3.101, 6.639], [5.143, 5.603, 12.289], [6.904, 7.275, 5.428], [4.075, 2.597, 10.374], [8.704, 10.006, 12.214], [8.52, 2.298, 8.102], [7.474, 2.977, 12.994], [4.508, 1.136, 9.787], [2.857, 6.079, 7.946], [1.814, 0.896, 13.235], [3.979, 7.998, 13.77], [8.661, 3.786, 12.16], [9.275, 7.551, 11.299], [0.563, 9.035, 12.776], [10.346, 3.455, 6.381], [1.143, 9.414, 5.692], [2.434, 2.686, 10.703], [9.842, 9.066, 11.635], [4.306, 6.373, 5.825], [8.108, 4.556, 6.88], [7.948, 8.412, 7.513], [8.141, 2.042, 5.628], [5.661, 0.15, 11.915], [7.84, 2.706, 9.518], [8.098, 5.285, 11.878], [4.475, 8.085, 12.244], [5.105, 6.893, 11.339], [8.178, 8.204, 5.892], [5.86, 0.403, 10.348], [1.36, 10.481, 8.097], [1.685, 6.778, 5.698], [3.953, 3.762, 9.231], [6.226, 9.578, 9.473], [1.51, 4.655, 14.518], [8.206, 0.493, 6.182], [6.148, 6.028, 7.629], [0.095, 3.912, 14.619], [6.993, 0.261, 7.277], [9.944, 3.804, 13.133], [1.458, 9.961, 13.784], [1.627, 2.932, 8.226], [8.802, 3.104, 6.705], [10.384, 9.567, 10.136], [5.395, 8.51, 7.21], [6.852, 3.969, 9.131], [7.082, 1.451, 10.138], [2.05, 8.159, 9.754], [9.749, 0.4, 6.696], [2.838, 5.842, 6.352], [2.296, 3.785, 9.472], [8.111, 6.542, 10.807], [8.06, 0.118, 18.46], [6.639, 9.308, 7.945], [1.596, 1.596, 6.006], [2.187, 5.98, 15.151], [2.412, 4.269, 6.066], [6.634, 7.206, 10.893], [8.91, 3.129, 10.691], [9.667, 7.594, 5.703], [8.064, 9.692, 5.187], [2.645, 6.65, 9.456], [0.899, 9.18, 8.947], [7.376, 5.182, 8.197], [8.319, 6.035, 9.254], [3.151, 5.443, 16.404], [4.134, 6.673, 10.085], [4.486, 6.428, 22.001], [4.156, 8.177, 23.812], [3.007, 9.928, 23.386], [6.964, 4.678, 23.766], [6.137, 4.763, 20.153], [9.409, 8.181, 23.81], [7.007, 9.931, 21.807], [4.444, 3.252, 18.684], [0.343, 1.178, 22.28], [4.475, 10.044, 18.624], [5.6, 4.677, 22.288], [8.095, 8.399, 19.744], [3.01, 2.928, 23.384], [1.712, 4.683, 23.762], [4.241, 3.121, 14.228], [7.013, 6.422, 21.805], [6.01, 1.165, 20.143], [9.628, 9.647, 19.357], [4.483, 2.928, 21.993], [4.482, 9.931, 22.002], [9.734, 6.432, 21.997], [1.711, 1.178, 23.752], [9.408, 4.683, 23.813], [2.813, 9.95, 19.685], [3.049, 1.288, 20.243], [8.263, 6.428, 23.389], [5.598, 1.18, 22.291], [9.406, 1.174, 23.808], [8.261, 2.929, 23.395], [2.787, 7.843, 19.475], [1.758, 2.932, 21.8], [2.845, 3.175, 19.783], [5.675, 4.073, 13.315], [7.013, 2.929, 21.808], [9.994, 1.621, 17.633], [9.734, 2.932, 22.004], [10.406, 0.983, 20.203], [1.29, 1.335, 16.675], [9.727, 9.928, 21.991], [6.967, 8.178, 23.758], [9.627, 6.514, 16.68], [1.758, 9.925, 21.799], [1.762, 6.428, 21.8], [10.169, 2.735, 19.328], [6.957, 6.583, 19.603], [4.152, 1.183, 23.812], [6.397, 9.792, 19.332], [3.01, 6.427, 23.387], [8.201, 6.164, 17.996], [6.394, 2.929, 19.282], [3.641, 6.636, 18.065], [8.365, 3.287, 18.822], [0.363, 4.567, 20.152], [0.814, 6.629, 17.87], [0.348, 4.682, 22.285], [6.108, 4.797, 15.159], [1.714, 8.18, 23.757], [8.223, 0.675, 15.393], [0.327, 8.222, 20.206], [8.261, 9.927, 23.388], [6.964, 1.182, 23.767], [1.225, 6.421, 19.779], [5.565, 6.378, 18.015], [4.154, 4.674, 23.807], [0.347, 8.182, 22.281], [5.596, 8.179, 22.288], [0.95, 7.012, 15.457], [1.543, 2.813, 18.336], [0.27, 2.474, 15.317], [9.848, 8.754, 17.513], [1.533, 10.229, 18.15], [3.251, 1.439, 16.367], [8.418, 2.56, 16.502], [0.99, 10.075, 15.401], [1.318, 8.576, 16.831], [6.436, 6.803, 16.019], [6.393, 2.582, 17.243], [3.255, 8.187, 16.812], [3.952, 1.193, 13.195], [5.19, 8.125, 14.823], [3.134, 6.647, 14.03], [3.014, 9.313, 14.012], [7.316, 0.622, 13.363], [5.64, 8.052, 20.162], [4.601, 9.965, 16.297], [8.225, 9.591, 16.555], [4.891, 2.81, 11.741], [5.463, 0.549, 14.605], [4.512, 3.34, 16.386], [2.888, 5.279, 19.412], [8.388, 7.666, 15.61], [6.426, 9.026, 17.225]]}, "structure_after_r2SCAN": {"cell_angstrom": [10.5, 10.5, 29.0], "elements": "O Si Si O O Si Si O O Si O O O O O O Si Si O O O O O Si O O O O O Si O O Si Si Si O O O O O Si O Si O O Si O Si O O O O O O Si Si Si O Si O Si O O O O O Si Si Si O O O O O Hf O O O O O Hf O Hf O Hf O O O O Hf O O O O O Hf O Hf Hf O Hf O O Hf Hf O O O O Hf O O Hf O O Hf Hf O Hf Hf O Hf Hf O O O Hf O O O O Hf O Hf O O Hf Hf O O O O O O Y O Sc Y O O Y O O O Y O Y Sc O O Y O O O", "tags": "10001001011011011111001100001111101001110010110010011001110010110010011122221221212122121122222112222121121211221221121211111121211221122211111111111111111111111111", "positions_angstrom": [[1.784, 5.244, 9.952], [0.858, 0.258, 6.574], [0.683, 7.931, 6.226], [0.767, 7.976, 7.856], [9.503, 4.823, 15.327], [5.648, 7.048, 6.481], [1.409, 3.101, 6.639], [5.279, 6.01, 12.454], [6.904, 7.275, 5.428], [4.396, 2.861, 10.051], [8.508, 9.959, 12.048], [8.52, 2.298, 8.102], [7.612, 3.054, 12.954], [4.832, 1.472, 9.326], [2.857, 6.079, 7.946], [1.618, 1.041, 12.876], [3.871, 8.248, 13.44], [8.693, 3.889, 12.034], [9.232, 7.528, 11.243], [0.454, 9.108, 12.599], [10.346, 3.455, 6.381], [1.143, 9.414, 5.692], [2.798, 2.74, 10.619], [9.713, 9.08, 11.521], [4.306, 6.373, 5.825], [8.108, 4.556, 6.88], [7.948, 8.412, 7.513], [8.141, 2.042, 5.628], [5.357, 0.396, 11.658], [7.877, 2.72, 9.511], [7.915, 5.308, 11.772], [4.418, 8.354, 11.925], [5.105, 7.06, 11.245], [8.178, 8.204, 5.892], [5.872, 0.543, 10.163], [1.36, 10.481, 8.097], [1.685, 6.778, 5.698], [3.958, 3.954, 8.942], [6.201, 9.63, 9.448], [1.535, 4.807, 14.28], [8.206, 0.493, 6.182], [6.148, 6.028, 7.629], [0.108, 4.089, 14.329], [6.993, 0.261, 7.277], [10.061, 4.099, 12.805], [1.338, 10.123, 13.507], [1.627, 2.932, 8.226], [8.802, 3.104, 6.705], [10.291, 9.562, 10.036], [5.395, 8.51, 7.21], [6.852, 3.969, 9.131], [7.251, 1.424, 10.222], [2.033, 8.149, 9.765], [9.749, 0.4, 6.696], [2.838, 5.842, 6.352], [2.362, 3.806, 9.408], [8.056, 6.578, 10.713], [7.885, 0.185, 18.132], [6.639, 9.308, 7.945], [1.596, 1.596, 6.006], [2.129, 6.209, 14.819], [2.412, 4.269, 6.066], [6.604, 7.286, 10.666], [8.981, 3.233, 10.586], [9.667, 7.594, 5.703], [8.064, 9.692, 5.187], [2.614, 6.63, 9.458], [0.899, 9.18, 8.947], [7.376, 5.182, 8.197], [8.353, 6.026, 9.201], [3.142, 5.703, 16.041], [4.096, 6.568, 10.105], [4.232, 6.448, 21.558], [3.902, 8.198, 23.368], [2.753, 9.948, 22.942], [6.711, 4.698, 23.322], [5.884, 4.801, 19.726], [9.155, 8.201, 23.366], [6.754, 9.952, 21.363], [4.221, 3.283, 18.28], [0.09, 1.198, 21.836], [4.269, 10.124, 18.226], [5.346, 4.698, 21.844], [7.856, 8.423, 19.341], [2.756, 2.948, 22.94], [1.459, 4.704, 23.318], [4.183, 3.461, 13.801], [6.759, 6.442, 21.361], [5.785, 1.183, 19.732], [9.408, 9.677, 19.003], [4.23, 2.948, 21.549], [4.228, 9.951, 21.558], [9.481, 6.452, 21.553], [1.457, 1.198, 23.308], [9.154, 4.704, 23.369], [2.623, 10.056, 19.302], [2.858, 1.38, 19.877], [8.009, 6.449, 22.946], [5.344, 1.2, 21.847], [9.152, 1.194, 23.364], [8.008, 2.949, 22.951], [2.538, 7.959, 19.109], [1.504, 2.952, 21.356], [2.62, 3.256, 19.374], [5.793, 4.264, 13.078], [6.76, 2.949, 21.364], [9.725, 1.822, 17.138], [9.48, 2.952, 21.56], [10.169, 1.044, 19.759], [1.101, 1.471, 16.316], [9.474, 9.948, 21.548], [6.713, 8.198, 23.314], [9.471, 6.683, 16.248], [1.504, 9.946, 21.355], [1.508, 6.448, 21.356], [9.902, 2.794, 18.875], [6.784, 6.594, 19.164], [3.899, 1.203, 23.368], [6.196, 9.818, 18.914], [2.756, 6.447, 22.944], [8.054, 6.262, 17.542], [6.165, 2.95, 18.89], [3.571, 6.836, 17.76], [8.103, 3.42, 18.433], [0.173, 4.602, 19.703], [0.631, 6.731, 17.446], [0.095, 4.702, 21.841], [6.251, 4.762, 14.983], [1.461, 8.2, 23.313], [8.022, 0.83, 15.045], [0.068, 8.207, 19.781], [8.008, 9.948, 22.944], [6.71, 1.203, 23.323], [1.038, 6.451, 19.328], [5.462, 6.419, 17.574], [3.901, 4.694, 23.363], [0.094, 8.202, 21.838], [5.342, 8.2, 21.844], [0.842, 7.19, 15.077], [1.33, 2.87, 17.942], [0.233, 2.609, 14.899], [9.671, 8.855, 17.136], [1.337, 10.366, 17.794], [3.05, 1.618, 15.916], [8.118, 2.808, 16.012], [0.842, 10.212, 15.093], [1.18, 8.698, 16.521], [6.299, 6.932, 15.615], [6.167, 2.541, 16.875], [3.117, 8.342, 16.465], [3.714, 1.538, 12.852], [5.084, 8.367, 14.486], [2.998, 6.908, 13.65], [2.918, 9.557, 13.722], [7.133, 0.748, 13.061], [5.381, 8.034, 19.677], [4.444, 10.168, 15.908], [8.066, 9.743, 16.195], [5.26, 3.17, 11.359], [5.262, 0.877, 14.269], [4.363, 3.453, 16.009], [2.729, 5.375, 18.944], [8.216, 7.833, 15.192], [6.256, 9.142, 16.842]]}, "run_times": ["melt and quench of 2 cells with the learned potential PET-MAD, 64 runs (164 atoms): 2,374 to 6,176 s each on 4 vCPUs (AMD EPYC, Intel Xeon).", "r²SCAN relaxation, 128 runs (164 atoms): 116 to 1,543 s each on 16 vCPUs (AMD EPYC, Intel Xeon).", "HSE06 single point, 4 runs (164 atoms): 417 to 856 s each on 16 vCPUs (AMD EPYC, Intel Xeon)."]}